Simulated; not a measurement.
{"what": "Decomposition of cyclo[CH2CHCHCH2CHCHCHCH] in the gas", "formula": "C8H10", "about": "The first step by which one uncharged molecule falls into two, in the gas, which competes with atomic layer deposition. Routes of several steps, chains of radicals, reactions between molecules and those on surfaces weren't searched, and any of them can be far faster. The molecule is a precursor, a co-reactant or a possible by-product of a cycle that deposits a conductor, and may never have been made. Formulas show which atoms are joined, and no multiple bonds.", "method": {"program": "The DFT code, in Gaussian basis sets, with all electrons and scalar relativity (X2C), but for the values that are marked as in plane waves.", "search": "The learned potential OrbMol-v2 searched each species' shapes, conformers and spins. It also ranked the breaking of every bond outside a ring, and the usual eliminations, in which an atom or group moves through a ring of up to six to another that then leaves. It sought the saddles of up to six with low products. DFT followed the loss of each ligand from a metal, and what the potential found likeliest of the rest. Retro-ene steps, those that break two bonds of a ring, and most within one alkyl group weren't searched.", "structures": "The lowest few forms of each low spin, and the saddles, were relaxed in PBE0-D3(BJ), which also gave the harmonic vibrations. That used x2c-TZVPPall on C and H, and the energies' basis on other atoms.", "energies": "Single points on those structures, each with a search for lower electronic states, in x2c-TZVPPall (quadruple zeta from K on) with added diffuse functions, and with no counterpoise correction. Open shells are unrestricted, and so is a singlet where that lowers it. Each species has the spin that is lowest in ωB97M-V, which is the main method, and a saddle has the molecule's. ωB97M(2) is a double hybrid, which can fail badly for a partly filled d shell.", "CCSD(T)": "On restricted Hartree–Fock orbitals, in x2c-TZVPPall, plus MP2's change on going to x2c-QZVPPall with added diffuse functions. Hf to Hg instead have cc-pwCVTZ-PP and cc-pwCVQZ-PP, with core potentials. The valence is correlated, with any shells just under it. It isn't extrapolated to a complete basis.", "plane_waves": "Four functionals that are used on metals' surfaces are shown for comparison, and enter no rate. They are PAW single points on the same structures and spins, with 10 Å or more between periodic images, and cutoffs centred on 510 or 570 eV. RPBE has no dispersion, and optB88-vdW is close kin to rev-vdW-DF2, so their agreement shows little.", "thermal_terms": "An ideal gas of rigid rotors with unscaled harmonic vibrations, in one conformer. The entropy of modes under about 100 cm⁻¹ is damped by Grimme's formula. All the methods share these terms, and the spin–orbit shift.", "charges_and_bond_orders": "Intrinsic charges come from the DFT code's own form of intrinsic atomic orbitals, and bond orders are Wiberg–Mayer indices in similar orbitals.", "rates": "A channel with a saddle has transition-state theory's rate, with no tunnelling. One without is a rough ceiling, as no path was calculated: the equilibrium constant, times the rate at which its products would rejoin at every collision of hard spheres 5 Å across. That ceiling and kT/h cap every channel. A barrier to rejoining, a change of spin or the need to line up can make the real rate lower by powers of ten. Each is then slowed to 100 Pa of N2 by Lindemann and Hinshelwood's formula, with strong collisions and harmonic states. They're forward rates alone, and an error of 10 kJ/mol changes one 8-fold at 300 °C. The shared entropies' error can be tenfold too, and isn't in the spread."}, "check_against_measurements": "On 36 measured main-group bond enthalpies (nearly all to H, halogens or alkyls, and none of them to Ga or In), ωB97M-V is off by a mean of 10 kJ/mol (3.1%), and passes the marks that were set beforehand. A check on 9 measured activation energies (of β-hydride elimination from alkyls of B, Al and Ga, and of the decay of SiH4, Si2H6 and GeH4) missed its marks, as only 5 gave a saddle in PBE0. With ωB97M-V added for such saddles, 9 of the same cases give one, and ωB97M-V is off by a mean of 10 kJ/mol (6.3%), and most on Si2H6, whose saddle lies under its products. Its changes between like molecules are 83% off, and too few are clear for a verdict. Against 5 measured rates of silanes' and aluminium alkyls' eliminations at high pressure, the rates were off by a mean factor of 18.1 in ωB97M-V, 19.8 in PBE0-D3(BJ) and 86.0 in r²SCAN-D4. As free-energy barriers, in ωB97M-V, 8 differences between them of over 0.2 eV (0.68 on average) were 29% off, and 100% had the right sign. So ωB97M-V missed our pass mark (tenfold, with differences under 50% off and 85% right in sign). No transition metal's rate was checked, nor the slowing at low pressure.", "searched": {"starts_of_the_molecule": 16, "channels_ranked_by_the_learned_potential": 10, "saddles_sought": 5, "saddles_that_it_found": 4}, "doubts": ["A molecule with a ring or a multiple bond often falls apart fastest by a shift of hydrogen, a retro-ene step or its ring's opening, which the total lacks.", "Some of these results are doubtful; see the notes after them."], "channels": [{"reaction": "cyclo[CH2CHCHCH2CHCHCHCH] → cyclo[CH2CHCHCHCHCHCHCH] + H", "how": "a covalent bond breaks", "products_less_the_molecule": {"enthalpy_at_298_K_kJ_per_mol": {"ωB97M-V": 315.0, "PBE0-D3(BJ)": 287.5, "r²SCAN-D4": 273.6, "ωB97M(2)": 316.5, "CCSD(T)": 315.4}, "agreement": "They agree on its sign, and span 43 kJ/mol, or 14% of ωB97M-V's.", "the_same_in_plane_waves": {"rev-vdW-DF2": 290.3, "r²SCAN+rVV10": 274.4, "optB88-vdW": 286.9, "RPBE": 266.0}, "PBE0-D3(BJ)_entropy_at_298_K_and_1_bar_J_per_mol_K": 118}, "ceiling_on_the_forward_rate_at_300_°C": {"log10_per_s_in_100_Pa_of_N2": {"ωB97M-V": -11.8, "PBE0-D3(BJ)": -9.3, "r²SCAN-D4": -8.1, "ωB97M(2)": -12.0, "CCSD(T)": -11.9}, "in_ωB97M-V": {"at_high_pressure": {"log10_per_s": -11.8, "Arrhenius_energy_kJ_per_mol": 317, "log10_of_the_prefactor_per_s": 17.1}, "log10_of_the_share_of_10_Pa_of_this_reactant_that_this_step_alone_would_split_at_equilibrium": -9.2}}}, {"reaction": "cyclo[CH2CHCHCH2CHCHCHCH] → cyclo[CHCHCHCHCHCHCHCH] + H2", "how": "H moves from C to H through a ring of 6 atoms, and the bond between that H and C breaks", "products_less_the_molecule": {"enthalpy_at_298_K_kJ_per_mol": {"ωB97M-V": 100.3, "PBE0-D3(BJ)": 106.5, "r²SCAN-D4": 93.1, "ωB97M(2)": 98.5, "CCSD(T)": 93.4}, "agreement": "They agree on its sign, and span 13 kJ/mol, or 13% of ωB97M-V's.", "the_same_in_plane_waves": {"rev-vdW-DF2": 80.2, "r²SCAN+rVV10": 94.6, "optB88-vdW": 76.4, "RPBE": 69.3}, "PBE0-D3(BJ)_entropy_at_298_K_and_1_bar_J_per_mol_K": 113}, "saddle": {"notes": "It's the lowest of 16 tries with the learned potential, refined in PBE0-D3(BJ). Only the potential's own saddle, which lies close by, was followed downhill to both sides.", "over_the_molecule": {"enthalpy_at_298_K_kJ_per_mol": {"ωB97M-V": 304.9, "PBE0-D3(BJ)": 280.0, "r²SCAN-D4": 261.7, "ωB97M(2)": 304.2, "CCSD(T)": 295.5}, "agreement": "They agree on its sign, and span 43 kJ/mol, or 14% of ωB97M-V's.", "the_same_in_plane_waves": {"rev-vdW-DF2": 245.5, "r²SCAN+rVV10": 263.2, "optB88-vdW": 247.5, "RPBE": 248.6}, "PBE0-D3(BJ)_entropy_at_298_K_and_1_bar_J_per_mol_K": 0}, "in_PBE0-D3(BJ)": {"imaginary_wavenumber_cm⁻¹": 1020, "breaking": [{"bond": "C–H", "length_Å": 1.7, "PBE0_order": 0.27}, {"bond": "C–H", "length_Å": 1.636, "PBE0_order": 0.3}], "forming": [{"bond": "H–H", "length_Å": 0.89, "PBE0_order": 0.62}], "atoms_Å": "C 0.000 0.000 0.000; H -0.634 -0.821 -0.323; C 0.398 -0.075 1.402; H -0.222 -0.728 2.008; C 1.438 0.477 2.029; H 1.518 0.238 3.085; C 2.526 1.377 1.594; H 3.178 1.580 2.440; H 1.335 2.555 1.302; C 3.167 1.656 0.387; H 4.206 1.949 0.494; C 2.569 2.058 -0.805; H 3.173 2.708 -1.431; C 1.193 2.088 -0.970; H 0.827 2.826 -1.680; H 0.914 2.682 0.529; C 0.325 0.877 -0.943; H -0.045 0.650 -1.942"}}, "forward_rate_at_300_°C": {"log10_per_s_in_100_Pa_of_N2": {"ωB97M-V": -14.7, "PBE0-D3(BJ)": -12.5, "r²SCAN-D4": -10.8, "ωB97M(2)": -14.7, "CCSD(T)": -13.9}, "in_ωB97M-V": {"at_high_pressure": {"log10_per_s": -14.7, "Arrhenius_energy_kJ_per_mol": 309, "log10_of_the_prefactor_per_s": 13.4}, "log10_of_the_share_of_10_Pa_of_this_reactant_that_this_step_alone_would_split_at_equilibrium": 0.0}}}, {"reaction": "cyclo[CH2CHCHCH2CHCHCHCH] → cyclo[CCCH2CHCHCH2CHCH] + H2", "how": "an elimination", "products_less_the_molecule": {"enthalpy_at_298_K_kJ_per_mol": {"ωB97M-V": 228.1, "PBE0-D3(BJ)": 241.1, "r²SCAN-D4": 225.8, "ωB97M(2)": 221.8, "CCSD(T)": 216.6}, "agreement": "They agree on its sign, and span 25 kJ/mol, or 11% of ωB97M-V's.", "the_same_in_plane_waves": {"rev-vdW-DF2": 209.0, "r²SCAN+rVV10": 225.8, "optB88-vdW": 205.8, "RPBE": 200.4}, "PBE0-D3(BJ)_entropy_at_298_K_and_1_bar_J_per_mol_K": 133}, "saddle": "In 48 tries the learned potential found no saddle that joins these, which doesn't show that there is none. It has no rate."}], "these_channels_together": {"conditions": "10 Pa of the vapour in 100 Pa of N2. In ωB97M-V at 300 °C the fastest is cyclo[CH2CHCHCH2CHCHCHCH] → cyclo[CH2CHCHCHCHCHCHCH] + H, which has only a ceiling. It's for single molecules, with no oligomer counted.", "fastest_of_them_at_300_°C": "the same in every method", "log10_of_the_ceiling_on_the_forward_rate_per_s": {"100 °C": {"ωB97M-V": -27.2, "PBE0-D3(BJ)": -23.4, "r²SCAN-D4": -21.5, "ωB97M(2)": -27.5, "CCSD(T)": -27.3}, "200 °C": {"ωB97M-V": -17.9, "PBE0-D3(BJ)": -14.9, "r²SCAN-D4": -13.4, "ωB97M(2)": -18.1, "CCSD(T)": -18.0}, "300 °C": {"ωB97M-V": -11.8, "PBE0-D3(BJ)": -9.3, "r²SCAN-D4": -8.1, "ωB97M(2)": -12.0, "CCSD(T)": -11.9}, "400 °C": {"ωB97M-V": -7.5, "PBE0-D3(BJ)": -5.4, "r²SCAN-D4": -4.3, "ωB97M(2)": -7.6, "CCSD(T)": -7.6}}, "spread_across_methods_in_powers_of_ten": {"100 °C": 6.0, "200 °C": 4.7, "300 °C": 3.9, "400 °C": 3.3}, "°C_at_which_the_ceiling_on_the_forward_rate_reaches_0.01_per_s": {"ωB97M-V": 595, "PBE0-D3(BJ)": 520, "r²SCAN-D4": 480, "ωB97M(2)": 600, "CCSD(T)": 595}, "°C_at_which_cyclo[CH2CHCHCH2CHCHCHCH] → cyclo[CH2CHCHCHCHCHCHCH] + H_alone_would_split_1%_of_10_Pa_of_its_reactant_at_equilibrium": {"ωB97M-V": "over 800", "PBE0-D3(BJ)": 755, "r²SCAN-D4": 705, "ωB97M(2)": "over 800", "CCSD(T)": "over 800"}}, "species": [{"species": "cyclo[CH2CHCHCH2CHCHCHCH]", "spin_in_ωB97M-V": "singlet", "in_PBE0-D3(BJ)": {"bond_lengths_Å": {"C–H": [1.09, 1.1], "C–C": [1.33, 1.46, 1.5, 1.51]}, "dipole_moment_D": 0.06, "highest_filled_level_eV": -6.85, "orbital_gap_eV": 6.46, "zero_point_energy_kJ_per_mol": 411.5, "entropy_at_298_K_J_per_mol_K": 342, "atoms_Å": "C 0.000 0.000 0.000; H -1.066 0.044 0.207; C 0.848 -0.788 0.888; H 0.597 -1.834 1.049; C 1.906 -0.269 1.512; H 2.530 -0.921 2.115; C 2.251 1.193 1.514; H 2.771 1.422 2.447; H 1.319 1.768 1.528; C 3.091 1.694 0.370; H 3.905 2.359 0.642; C 2.920 1.444 -0.924; H 3.607 1.922 -1.615; C 1.899 0.531 -1.549; H 1.903 0.699 -2.627; H 2.230 -0.502 -1.395; C 0.487 0.655 -1.055; H -0.186 1.271 -1.645"}}, {"species": "cyclo[CH2CHCHCHCHCHCHCH]", "spin_in_ωB97M-V": "doublet", "in_PBE0-D3(BJ)": {"bond_lengths_Å": {"C–H": [1.08, 1.09], "C–C": [1.35, 1.39, 1.43, 1.5]}, "atoms_Å": "C 0.000 0.000 0.000; H -0.288 1.037 -0.157; C 1.254 -0.288 -0.533; H 1.684 0.535 -1.097; C 2.046 -1.473 -0.547; H 2.768 -1.528 -1.358; C 2.072 -2.470 0.359; H 2.736 -3.311 0.190; C 1.258 -2.459 1.612; H 1.218 -1.431 1.987; H 1.739 -3.076 2.373; C -0.143 -2.929 1.386; H -0.381 -3.958 1.634; C -1.124 -2.130 0.924; H -2.130 -2.544 0.916; C -1.037 -0.763 0.530; H -1.978 -0.225 0.603"}}, {"species": "H", "spin_in_ωB97M-V": "doublet"}, {"species": "cyclo[CHCHCHCHCHCHCHCH]", "spin_in_ωB97M-V": "singlet", "in_PBE0-D3(BJ)": {"bond_lengths_Å": {"C–H": [1.09], "C–C": [1.33, 1.46]}, "atoms_Å": "C 0.000 0.000 0.000; H -0.187 0.844 -0.659; C 1.056 0.071 0.809; H 1.668 0.969 0.762; C 1.438 -0.892 1.842; H 1.637 -0.468 2.824; C 1.651 -2.198 1.679; H 2.010 -2.761 2.538; C 1.550 -2.955 0.431; H 2.410 -3.578 0.194; C 0.494 -3.026 -0.378; H 0.555 -3.702 -1.228; C -0.798 -2.363 -0.197; H -1.669 -3.009 -0.282; C -1.011 -1.057 -0.034; H -2.043 -0.716 0.005"}}, {"species": "H2", "spin_in_ωB97M-V": "singlet", "in_PBE0-D3(BJ)": {"bond_lengths_Å": {"H–H": [0.74]}, "atoms_Å": "H 0.000 0.000 0.000; H -0.017 0.678 -0.309"}}, {"species": "cyclo[CCCH2CHCHCH2CHCH]", "spin_in_ωB97M-V": "singlet", "in_PBE0-D3(BJ)": {"bond_lengths_Å": {"C–C": [1.21, 1.33, 1.34, 1.42, 1.46, 1.51, 1.52], "C–H": [1.08, 1.09, 1.1]}, "atoms_Å": "C 0.000 0.000 0.000; C 0.605 -0.886 -0.553; C 1.651 -1.893 -0.659; H 1.230 -2.902 -0.741; H 2.270 -1.751 -1.548; C 2.502 -1.730 0.589; H 3.574 -1.822 0.439; C 2.074 -1.422 1.814; H 2.844 -1.280 2.567; C 0.657 -1.294 2.319; H 0.637 -1.680 3.341; H 0.005 -1.938 1.721; C 0.048 0.091 2.318; H -0.124 0.577 3.273; C -0.338 0.700 1.187; H -0.824 1.667 1.185"}}], "relaxed_again_in_plane_waves": {"method": "From the same search, relaxed in rev-vdW-DF2 with the spin held, and with vibrations by finite differences. Its entropy is harmonic, at 1 bar, with softer modes raised to 50 cm⁻¹.", "species": [{"species": "cyclo[CH2CHCHCH2CHCHCHCH]", "in_rev-vdW-DF2": {"spin": "singlet", "entropy_at_298_K_J_per_mol_K": 340, "wavenumbers_cm⁻¹_(imaginary_as_negative)": "123 204 235 281 357 386 530 582 597 642 737 745 773 827 900 923 934 945 958 960 1009 1027 1043 1164 1185 1216 1220 1231 1298 1306 1336 1373 1395 1417 1420 1609 1629 1655 2914 2916 2975 2977 3029 3035 3041 3059 3060 3064"}}]}, "notes_on_the_results": {"doubts": ["The total lacks cyclo[CH2CHCHCH2CHCHCHCH] → cyclo[CCCH2CHCHCH2CHCH] + H2, which has no rate but may be faster."]}, "run_times": ["search over shapes, conformers and spins, with the learned potential OrbMol-v2, 5 runs (2 to 18 atoms): 13 to 50 s each on 4 vCPUs (AMD EPYC, Intel Xeon).", "rev-vdW-DF2 relaxations and vibrations in plane waves, in the DFT code (18 atoms): 2,507 s on 8 vCPUs (Intel Xeon).", "single points in four functionals in plane waves, in the DFT code, 8 runs (1 to 18 atoms): 44 to 338 s each on 8 vCPUs (AMD EPYC, Intel Xeon).", "PBE0-D3(BJ) relaxations and vibrations, in the DFT code, 4 runs (16 to 18 atoms): 56 to 201 s each on 8 vCPUs (AMD EPYC, Intel Xeon).", "single points in four functionals, with PBE0's charges and bond orders, in the DFT code, 5 runs (16 to 18 atoms): 56 to 436 s each on 8 vCPUs (AMD EPYC, Intel Xeon).", "survey of the ways to fall apart, with the learned potential OrbMol-v2 (18 atoms): 43 s on 4 vCPUs (AMD EPYC).", "CCSD(T) in a triple-zeta basis, and MP2 in a quadruple-zeta one, in the DFT code, 5 runs (16 to 18 atoms): 90 to 1,034 s each on 16 vCPUs (AMD EPYC, Intel Xeon).", "PBE0-D3(BJ) relaxations and vibrations, in the DFT code, 2 runs (1 to 2 atoms): 3 to 4 s each on 4 vCPUs (AMD EPYC).", "single points in four functionals, with PBE0's charges and bond orders, in the DFT code, 2 runs (1 to 2 atoms): 4 to 6 s each on 4 vCPUs (AMD EPYC).", "CCSD(T) in a triple-zeta basis, and MP2 in a quadruple-zeta one, in the DFT code, 2 runs (1 to 2 atoms): 2 to 3 s each on 4 vCPUs (AMD EPYC).", "search for a saddle point, with the learned potential OrbMol-v2, 5 runs (18 atoms): 116 to 256 s each on 4 vCPUs (AMD EPYC, Intel Xeon).", "PBE0-D3(BJ) saddle search and vibrations, in the DFT code (18 atoms): 76 s on 8 vCPUs (AMD EPYC)."]}